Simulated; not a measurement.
{"formula": "Hf2FeIr", "space_group": "Fm-3m", "property": "magnetic ground state among collinear orders", "method": {"name": "r²SCAN", "program": "dft", "known_error": "On metals of V to Ni other than oxides and halides in our tests, it told rightly whether a magnet has a net moment or is an antiferromagnet in 82 of 96, made strong magnets' net moments 14% too large on average, and gave moments to 13 of 22 that have no magnetic order. Its competing phases and elements may have used any of our builds. Put on one zero, their energies agreed within 0.13 meV per atom in nine of ten, but about one magnetic run in fifty ended in another state."}, "notes": ["The moments are spins alone, and a site's is that within a sphere whose radius is about 0.4 of its atom's shortest bond.", "The values with spin–orbit coupling rest on a further run, with no atom moved and the spins started along c. All the others leave it out.", "The polarisation is averaged over about 0.1 eV.", "Moments that are too large can reverse the polarisation's sign, as they do in iron.", "r²SCAN puts the magnetic metals Cr, Fe and Co too low in energy beside many of their compounds, so one that has been made can seem unstable, most of all where that element is among its competing phases.", "In our tests r²SCAN made most magnetic metals' net moments too large, a few by over half. A weak moment can be several times too large, and even a large one may not be real."], "caution": "Some of these results are doubtful; see the notes after them.", "structure": {"cell": {"a": 6.441}, "sites": [["Hf", "8c", 0.25, 0.25, 0.25], ["Fe", "4a", 0, 0, 0], ["Ir", "4b", 0.5, 0.5, 0.5]], "relaxed_in": "r²SCAN", "starting_structure": "a calculated one from the Materials Project"}, "values": {"magnetic_order": "ferromagnetic", "kind_of_order_is_decided_in_this_method": true, "net_moment_μB_per_formula_unit": 1.02, "magnetisation_T": 0.18, "site_moments_μB": {"Hf": -0.21, "Fe": 1.77, "Ir": 0.16}, "spin_polarisation_at_fermi_level_percent": 67, "with_spin_orbit": {"sizes_of_spin_moments_μB": {"Hf": 0.21, "Fe": 1.77, "Ir": 0.15}, "net_spin_moment_μB_per_formula_unit": 1.02}, "without_it_on_the_same_k_points": {"sizes_of_spin_moments_μB": {"Hf": 0.21, "Fe": 1.77, "Ir": 0.16}, "net_spin_moment_μB_per_formula_unit": 1.02}, "list_of_orders": [{"order": "parallel spins", "energy_meV_per_magnetic_atom": 0}, {"order": "spins opposed in 2/3 of the Fe–Fe pairs at 4.55 Å and none at 6.44 Å", "energy_meV_per_magnetic_atom": 3.0}, {"order": "spins opposed in 1/3 of the Fe–Fe pairs at 4.55 Å and 1/3 at 6.44 Å", "energy_meV_per_magnetic_atom": 71}, {"order": "spins opposed in 2/3 of the Fe–Fe pairs at 4.55 Å and 1/3 at 6.44 Å", "energy_meV_per_magnetic_atom": 79}]}, "ground_state": {"method": "r²SCAN", "program": "dft", "energy_above_hull_meV_per_atom": 16}, "notes_on_the_results": {"notes": ["By their coarse meshes of k-points, the list's energies can be several meV off.", "This is the lowest state found from nine collinear starts. The list's distances and energies, per Fe, are from rougher runs with fewer k-points, on the structure relaxed from parallel spins. With the two compared states relaxed and with the full k-points, the best other state lies 10.6 meV per Fe higher. The list leaves out further states, from +186 up."]}}